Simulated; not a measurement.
{"formula": "PbS3O10", "space_group": "Pbcn", "property": "spin–orbit splittings at the band edges", "method": {"name": "r²SCAN with spin–orbit coupling", "program": "dft", "known_error": "In our tests on 11 semiconductors with no atom heavier than tellurium, r²SCAN's split-off energies were typically 5% under the measured ones (in Carrier and Wei, arXiv:cond-mat/0403409), while its gaps are usually too narrow, and its spin splittings have had only one test against measurement (Sakano et al., arXiv:1205.3005)."}, "notes": ["The bands, and so the gap, were made self-consistent with spin–orbit coupling, with no atom moved.", "The crystal has an inversion, which with time reversal keeps every level twofold, so no band's spins are split.", "Coordinates of k are in the reciprocal axes of the conventional cell.", "The remaining notes are on the crystal's structure and ground state.", "The gap in r²SCAN is typically 20 to 30% too narrow, by our tests.", "With spin–orbit coupling a gap in r²SCAN is usually too narrow, so it needn't be nearer the real one than the gap without."], "caution": "The crystal's structure or ground state is in some doubt; see the notes after the results.", "structure": {"cell": {"a": 11.059, "b": 8.636, "c": 8.049}, "sites": [["Pb", "4c", 0, 0.211, 0.25], ["S", "4c", 0, 0.7857, 0.25], ["S", "8d", 0.1745, 0.4302, 0.597], ["O", "8d", 0.0071, 0.13, 0.9022], ["O", "8d", 0.1037, 0.4292, 0.0992], ["O", "8d", 0.1122, 0.3236, 0.755], ["O", "8d", 0.1608, 0.3368, 0.45], ["O", "8d", 0.2052, 0.0569, 0.1623]], "relaxed_in": "r²SCAN", "starting_structure": "a calculated one from the Materials Project"}, "values": {"r²SCAN_gap_without_the_coupling_eV": 5.6, "r²SCAN_gap_with_the_coupling_eV": 4.76, "valence_top_at": "zone-boundary point k = (0.5, 0.5, 0)", "conduction_bottom_at": "near k = (0, 0.5, 0.42)", "valence_spin_splitting_meV": 0, "valence_spin_splitting_coefficient_α_eV_Å": 0, "conduction_spin_splitting_meV": 0, "conduction_spin_splitting_coefficient_α_eV_Å": 0}, "ground_state": {"method": "r²SCAN", "program": "dft", "energy_above_hull_meV_per_atom": 0, "magnetic_order": "none"}, "notes_on_the_results": {"notes": ["Without the coupling, neither edge is a threefold level that lies clear of the other bands, so no split-off energy is given.", "The remaining notes are on the crystal's structure and ground state.", "The ground state's band edges weren't searched for again with spin–orbit coupling, so its gap with that may be too wide."]}, "run_times": {"this_property": ["r²SCAN+SOC single point with band energies (56 atoms, 18 k-points, with a search for the band edges over many further k-points): 50 s on 16 vCPUs (AMD EPYC)."]}}